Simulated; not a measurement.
{"formula": "Fe3Ir", "space_group": "Pmmn", "property": "electric field gradients and quadrupole couplings", "method": {"name": "r²SCAN", "program": "dft", "known_error": "These runs use the DFT code's usual PAW data, as the ground state did."}, "notes": ["The gradients are for atoms at rest. Vzz is the tensor's principal value of largest size. A coupling is the size of eQVzz/h, for the isotope's tabulated quadrupole moment Q (Stone, IAEA, INDC(NDS)-0833, 2021). A site's number counts its element's sites in the structure's order.", "Spin–orbit coupling is left out, which can move the gradients at and beside Ir. In our tests it moved some heavy elements' by next to nothing, and Bi's in Bi₂Se₃ by over half.", "The gradients are those of the magnetic state, whose order, uneven filling of the orbitals or slight distortion can give a site a gradient or an asymmetry that the structure's symmetry forbids. Where it makes a site's atoms differ, the largest is given. An NQR line leaves out the hyperfine field of that order, which would split it.", "The remaining notes are on the crystal's structure and ground state.", "r²SCAN puts the magnetic metals Cr, Fe and Co too low in energy beside many of their compounds, so one that has been made can seem unstable, most of all where that element is among its competing phases.", "r²SCAN can give a metal moments that are too large, or that the real one lacks, and can choose the wrong order."], "caution": "Some of these results are doubtful; see the notes after them.", "values": {"sites": {"Fe1": {"Vzz_1e21_V_per_m2": null}, "Fe2": {"Vzz_1e21_V_per_m2": -1.46, "asymmetry": 0.82}, "Ir": {"Vzz_1e21_V_per_m2": 7.02, "asymmetry": 0.76, "Vzz_axis": "along b (towards a neighbouring Fe)", "isotope": "191Ir", "quadrupole_coupling_size_MHz": 138, "highest_NQR_line_MHz": 75.5}}}, "structure": {"origin_choice": 2, "cell": {"a": 4.319, "b": 5.08, "c": 4.568}, "sites": [["Fe", "2a", 0.25, 0.25, 0.1575], ["Fe", "4e", 0.25, 0.0079, 0.6619], ["Ir", "2b", 0.25, 0.75, 0.1584]], "relaxed_in": "r²SCAN", "starting_structure": "a calculated one from the Alexandria database"}, "ground_state": {"method": "r²SCAN", "program": "dft", "energy_above_hull_meV_per_atom": 159, "magnetic_order": "antiferromagnetic"}, "notes_on_the_results": {"notes": ["In 10²¹ V/m², Vzz comes out as −0.14 (asymmetry 0.55) at Fe1. That isn't given as a value, since it changes much with the k-points.", "By Löwdin's projections in the DFT code, Ir's d orbitals hold 8.11 electrons, and dxy + dx²−y² − (dxz + dyz)/2 − dz² is +0.03, with z along the axis of Vzz. These counts move charge from anions to cations, so they compare only between sites with like neighbours, and to about 0.03 electron. A positive imbalance makes Vzz more positive, but uneven p orbitals, which aren't counted, often outweigh it.", "The gradient at Ir is less sure than the known error says.", "At Fe2, a coarser mesh of k-points may change the gradient by up to a quarter, or by 0.04 × 10²¹ V/m² where it is small.", "Where the asymmetry is near 1, Vzz's sign and axis say little.", "The remaining notes are on the crystal's structure and ground state.", "The crystal lies 159 meV per atom above another structure of this formula, one built by analogy with a form of Fe₃Co, in space group P4/mmm.", "Against the structure on which the magnetic orders were first compared, the lowest one's relaxation strains the crystal by up to 2.6% and shifts atoms by up to 0.08 Å."]}, "run_times": {"this_property": ["r²SCAN single point with electric field gradients (16 atoms, 900 k-points, spin-polarised): 66 s on 16 vCPUs (Intel Xeon).", "r²SCAN single point with electric field gradients on a coarser k-mesh as a check (16 atoms, 448 k-points, spin-polarised): 55 s on 16 vCPUs (Intel Xeon).", "r²SCAN single point (16 atoms, 448 k-points, spin-polarised): 40 s on 16 vCPUs (AMD EPYC).", "Together these used 43 vCPU-minutes."]}}